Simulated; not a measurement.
{"formula": "Ag3Sn2Si3P6", "space_group": "I-43m", "property": "electronic permittivity and Born charges", "method": {"name": "HSE06 perturbation theory, with the ions held, on the structure from r²SCAN", "program": "dft", "known_error": "In our tests of HSE06 on 19 crystals without moments, the electronic permittivity was typically 2% from the measured one, and at worst 35% too low."}, "notes": ["The structure's stability wasn't tested in HSE06.", "The values leave out spin–orbit coupling."], "caution": "Some of these results are doubtful; see the notes after them.", "values": {"electronic_permittivity": null, "refractive_index": null, "principal_refractive_indices": null, "birefringence": null, "reflectance_below_the_gap": null, "electronic_polarisability_Å3_per_formula_unit": null, "electronic_permittivity_tensor": null, "born_charges_e": null}, "structure": {"cell": {"a": 10.407}, "sites": [["Ag", "12e", 0.1966, 0, 0], ["Sn", "8c", 0.2053, 0.2053, 0.2053], ["Si", "12d", 0.25, 0.5, 0], ["P", "24g", 0.1257, 0.1257, 0.6266]], "relaxed_in": "r²SCAN", "starting_structure": "a measured one from the Crystallography Open Database"}, "ground_state": {"method": "r²SCAN", "program": "dft", "energy_above_hull_meV_per_atom": 0, "magnetic_order": "none"}, "notes_on_the_results": {"notes": ["The numbers that follow are only as calculated, and are too unsure to count as results. The response to a field didn't converge with the k-points of our usual mesh, and no finer one was run.", "Electronic permittivity ε∞, with the ions held: 14.80. Well below the gap and above the vibrations, the mean gives a refractive index of 3.847.", "Born charges in e, as means over directions: Ag +1.06 (principal values +0.44, +1.33 and +1.41), Sn +1.74 (principal values +1.38, +1.38 and +2.47), Si +1.81 (principal values +0.58, +2.42 and +2.42), P −2.01 (principal values −2.69, −1.92 and −1.43).", "Where the gap without exact exchange is narrow or closed, as it is here, HSE06's electronic permittivity can be far off.", "The remaining notes are on the crystal's structure and ground state.", "In r²SCAN, a gap as narrow as this crystal's is often half the real one, or less."]}, "run_times": {"this_property": ["HSE06 single point (28 atoms, 3×3×3 k-mesh): 54 s on 16 vCPUs (AMD EPYC).", "HSE06 DFPT permittivity and Born charges with their ground state (28 atoms, 3×3×3 k-mesh): 11 min on 32 vCPUs (AMD EPYC).", "Together these used 5.9 vCPU-hours."]}}